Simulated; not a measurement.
{"material": "ZrN on 4H-SiC(000-1)", "family": "contacts to silicon carbide", "design": {"semiconductor": "4H-SiC", "face": "(000-1)", "contact": "ZrN"}, "name": "ZrN on 4H-SiC(000-1)", "semiconductor": "4H-SiC", "semiconductor_face": "(000-1)", "contact": "ZrN", "contact_structure": "rock salt", "contact_space_group": "Fm-3m", "spin": "none, so any magnetic order is left out", "terminating_element": null, "segregated_element": null, "method": "Periodic cells of alternating semiconductor and contact, each with two interfaces and its own orientation of the contact, which takes the strain. The learned potential PET-MAD chose each cell's endings and arrangement. Our DFT code then relaxed all but the semiconductor's middle in r²SCAN (PAW, 480 eV). A barrier joins r²SCAN's Fermi level to the bulk's HSE06 band edges through the electrostatic potential in that middle, with spin–orbit coupling in the valence edge. It is the named face's, and the interface energy is the mean of that face's and the opposite one's. The interface energy is against the bulk semiconductor and the strained contact, whose strain energy is the learned potential's, at the chemical potentials given, and against the pure element for any added atoms. A relaxation has settled once its forces are under 0.12 eV/Å and the next step promises under 0.03 eV, or once they are under 0.35 eV/Å and two steps have gained under 0.03 eV.", "check_against_measurements": {"summary": "This method failed its comparison with measurements on such contacts. Against 8 published barriers of cleanly laid or reacted contacts on bare 6H-SiC, it was 0.39 eV off (root mean square), and 0.18 eV too high on average. Seven more, on oxygen-covered 3C-SiC, were 0.71 eV too low. Over all 15, the difference between two contacts was 0.51 eV off, which is worse than the 0.41 eV of predicting none, and had the right sign in only 12 of 23 pairs that differ by 0.2 eV or more. Most compounds, and interface energies, are unchecked. The calculated gaps are 0.11 to 0.14 eV under the measured ones in Hara's thesis (Kyoto University). So these values are this method's, and aren't known to be a real contact's.", "properties": {}}, "notes": ["with one cell, the barrier is that of the arrangement found, and another search could give a different one", "on this polar face the barrier is rough, as the potential's slope in the semiconductor's middle is followed in a straight line to the face", "every interface is clean and at 0 K; the search lets the outer 3 to 4 Å of each crystal mix, which for a reactive metal can take up most or all of the contact, as that may be only 11 Å thick", "the search is short and can miss the lowest arrangement, and the barriers have no image lowering or band bending", "the k-mesh is shifted to leave out the zone's centre, so states at a band's very edge aren't sampled; a negative barrier means that the Fermi level lies in the band, and its size is rough", "VASP supplied the band edges' small steps from the k-mesh to the true extrema, and the spin–orbit shift", "the search could add or remove outer atoms, so the element that meets the contact needn't be the one that usually ends this face"], "electron_barrier_eV": 0.75, "hole_barrier_eV": 2.39, "hse06_band_gap_eV": 3.14, "interface_energy_J_per_m2": 1.08, "values_are": "means over the cells", "cells_without_a_result": 0, "barrier_standard_error_eV": 0.27, "barrier_standard_error_is": "from the 0.27 eV by which such a contact's cells usually scatter", "chemical_potentials_against_the_elements_eV": {"Si": -0.36, "C": -0.36, "Zr": -1.94, "N": -1.94}, "cells": [{"contact_face": "(111)", "contact_strains_percent": [-5.1, -5.1], "area_angstrom2": 24.6, "formula": "C27N15Si27Zr15", "electron_barrier_eV": 0.75, "hole_barrier_eV": 2.39, "interface_energy_J_per_m2": 1.08, "rough_electron_barrier_at_the_opposite_face_eV": 1.79, "k_mesh": [6, 6, 1], "largest_force_eV_per_angstrom": 0.098, "relaxation_settled": true, "thickest_mixed_layer_angstrom": 0.0, "contact_atoms": 30, "contact_atoms_over_3.6_angstrom_from_the_semiconductors": 21, "structure_from_the_learned_potential": {"lattice_angstrom": [[4.614, 2.664, 0.0], [-4.614, 2.664, 0.0], [1.533, -0.899, 36.666]], "species": ["N", "N", "N", "Zr", "Zr", "Zr", "N", "N", "N", "Si", "Si", "Si", "C", "C", "C", "Si", "Si", "Si", "C", "C", "C", "Si", "Si", "Si", "C", "C", "C", "Si", "Si", "Si", "C", "C", "C", "Si", "Si", "Si", "C", "C", "C", "Si", "Si", "Si", "C", "C", "C", "Si", "Si", "Si", "C", "C", "C", "Si", "Si", "Si", "C", "C", "C", "Si", "Si", "Si", "C", "C", "C", "Zr", "Zr", "Zr", "N", "N", "N", "Zr", "Zr", "Zr", "N", "N", "N", "Zr", "Zr", "Zr", "N", "N", "N", "Zr", "Zr", "Zr"], "cartesian_positions_angstrom": [[-3.07, 3.556, -14.731], [-1.532, 0.892, -14.731], [0.006, 3.556, -14.731], [-3.072, 1.781, -13.351], [0.004, 1.781, -13.351], [-1.534, 4.445, -13.351], [-1.533, 2.667, -12.123], [1.543, 2.667, -12.123], [-4.609, 2.667, -12.123], [-1.537, 2.667, -10.392], [-4.612, 2.668, -10.392], [1.539, 2.667, -10.392], [0.001, 3.555, -9.764], [-1.537, 0.891, -9.764], [-3.075, 3.555, -9.763], [0.001, 3.553, -7.871], [3.077, 3.553, -7.871], [-3.075, 3.554, -7.871], [-1.537, 4.441, -7.249], [1.539, 4.441, -7.248], [0.0, 1.777, -7.249], [0.001, 1.778, -5.353], [1.537, 4.441, -5.353], [-1.538, 4.443, -5.353], [1.539, 0.889, -4.72], [-1.538, 0.891, -4.72], [-0.001, 3.553, -4.72], [1.538, 0.888, -2.832], [-1.538, 0.888, -2.832], [0.0, 3.552, -2.832], [-1.538, 2.664, -2.209], [0.0, 0.0, -2.209], [1.538, 2.664, -2.209], [-1.538, 2.664, -0.315], [0.0, 0.0, -0.315], [1.538, 2.664, -0.315], [1.538, 0.888, 0.315], [-1.538, 0.888, 0.315], [0.0, 3.552, 0.315], [1.538, 0.888, 2.203], [-1.538, 0.888, 2.203], [0.0, 3.552, 2.203], [0.0, 1.776, 2.826], [1.538, 4.44, 2.826], [-1.538, 4.44, 2.826], [-0.001, 1.775, 4.716], [1.538, 4.44, 4.716], [-1.538, 4.438, 4.716], [1.537, 0.888, 5.356], [-1.538, 0.886, 5.356], [0.001, 3.551, 5.356], [-0.001, 3.549, 7.23], [1.537, 0.886, 7.23], [-1.538, 0.885, 7.23], [-1.539, 2.66, 7.865], [-0.0, -0.003, 7.865], [1.537, 2.661, 7.865], [-1.537, 2.662, 9.746], [0.001, -0.002, 9.746], [1.539, 2.662, 9.746], [-1.537, 0.885, 10.41], [0.001, 3.549, 10.41], [1.539, 0.885, 10.41], [-3.075, 1.772, 12.222], [3.076, 1.772, 12.222], [0.0, 1.772, 12.222], [-4.612, 2.658, 13.571], [-1.536, 2.658, 13.571], [1.539, 2.658, 13.571], [-1.538, 0.882, 14.937], [-3.076, 3.546, 14.937], [0.0, 3.546, 14.937], [0.001, 1.77, 16.343], [-3.074, 1.77, 16.343], [-1.537, 4.434, 16.343], [-4.614, 2.658, 17.747], [1.538, 2.658, 17.747], [-1.538, 2.658, 17.747], [0.001, 3.546, 19.124], [-3.074, 3.546, 19.124], [-1.536, 0.882, 19.124], [0.001, 1.77, 20.528], [-3.075, 1.77, 20.528], [-1.537, 4.434, 20.528]]}, "structure_relaxed_in_r2scan": {"lattice_angstrom": [[4.614, 2.664, 0.0], [-4.614, 2.664, 0.0], [1.536, -0.903, 36.594]], "species": ["N", "N", "N", "Zr", "Zr", "Zr", "N", "N", "N", "Si", "Si", "Si", "C", "C", "C", "Si", "Si", "Si", "C", "C", "C", "Si", "Si", "Si", "C", "C", "C", "Si", "Si", "Si", "C", "C", "C", "Si", "Si", "Si", "C", "C", "C", "Si", "Si", "Si", "C", "C", "C", "Si", "Si", "Si", "C", "C", "C", "Si", "Si", "Si", "C", "C", "C", "Si", "Si", "Si", "C", "C", "C", "Zr", "Zr", "Zr", "N", "N", "N", "Zr", "Zr", "Zr", "N", "N", "N", "Zr", "Zr", "Zr", "N", "N", "N", "Zr", "Zr", "Zr"], "cartesian_positions_angstrom": [[-3.074, 3.556, -14.701], [-1.536, 0.893, -14.701], [0.002, 3.556, -14.701], [-3.074, 1.784, -13.346], [0.002, 1.784, -13.346], [-1.536, 4.447, -13.346], [-1.536, 2.663, -12.125], [1.54, 2.663, -12.125], [-4.612, 2.663, -12.125], [-1.537, 2.663, -10.386], [-4.612, 2.664, -10.386], [1.539, 2.663, -10.386], [0.001, 3.551, -9.763], [-1.537, 0.888, -9.762], [-3.075, 3.551, -9.761], [0.001, 3.552, -7.878], [3.076, 3.552, -7.878], [-3.075, 3.552, -7.877], [-1.537, 4.44, -7.244], [1.538, 4.44, -7.244], [0.0, 1.776, -7.244], [0.0, 1.776, -5.355], [1.538, 4.439, -5.355], [-1.537, 4.439, -5.355], [1.538, 0.888, -4.716], [-1.538, 0.888, -4.716], [0.0, 3.551, -4.715], [1.538, 0.888, -2.832], [-1.538, 0.888, -2.832], [0.0, 3.552, -2.832], [-1.538, 2.664, -2.209], [0.0, 0.0, -2.209], [1.538, 2.664, -2.209], [-1.538, 2.664, -0.315], [0.0, 0.0, -0.315], [1.538, 2.664, -0.315], [1.538, 0.888, 0.315], [-1.538, 0.888, 0.315], [0.0, 3.552, 0.315], [1.538, 0.888, 2.203], [-1.538, 0.888, 2.203], [0.0, 3.552, 2.203], [0.0, 1.776, 2.826], [1.538, 4.44, 2.826], [-1.538, 4.44, 2.826], [0.001, 1.776, 4.718], [1.539, 4.439, 4.718], [-1.537, 4.44, 4.718], [1.539, 0.888, 5.353], [-1.536, 0.888, 5.354], [0.001, 3.552, 5.354], [0.0, 3.551, 7.24], [1.538, 0.887, 7.24], [-1.538, 0.887, 7.24], [-1.538, 2.663, 7.864], [0.0, -0.001, 7.864], [1.538, 2.663, 7.864], [-1.538, 2.664, 9.761], [0.0, 0.001, 9.761], [1.538, 2.664, 9.761], [-1.538, 0.889, 10.41], [0.0, 3.553, 10.41], [1.538, 0.889, 10.41], [-3.075, 1.781, 12.237], [3.076, 1.781, 12.237], [0.001, 1.781, 12.237], [-4.613, 2.663, 13.628], [-1.537, 2.663, 13.628], [1.538, 2.663, 13.628], [-1.538, 0.88, 14.962], [-3.075, 3.544, 14.962], [0.0, 3.544, 14.962], [0.001, 1.773, 16.337], [-3.075, 1.773, 16.337], [-1.537, 4.437, 16.337], [-4.613, 2.662, 17.736], [1.538, 2.662, 17.736], [-1.537, 2.662, 17.736], [0.001, 3.543, 19.11], [-3.075, 3.543, 19.11], [-1.537, 0.88, 19.11], [0.001, 1.762, 20.494], [-3.075, 1.762, 20.494], [-1.537, 4.426, 20.494]]}}], "run_times": ["structure search with the learned potential PET-MAD, 2 runs (84 to 194 atoms): 415 to 920 s each on 16 vCPUs (AMD EPYC).", "r²SCAN relaxation in our DFT code (84 atoms): 90 s on 16 vCPUs (Intel Xeon).", "r²SCAN single point in our DFT code (84 atoms): 101 s on 16 vCPUs (AMD EPYC)."]}